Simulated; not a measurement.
{"formula": "WMnCoIr", "space_group": "Pmmm", "property": "magnetocrystalline anisotropy and orbital moments", "method": {"name": "r²SCAN with spin–orbit coupling, in the projected form, by second variation, summed by tetrahedra", "program": "dft", "known_error": "On 20 ferromagnetic metals in our tests, given their measured structures and orders, it had the measured easy direction for 16 and the anisotropy constant within a factor of two for 10, but another order can reverse its sign. r²SCAN has no unique form for spins that can tilt. On 60 random magnets with small cells, in the DFT code but with smearing, older PAW data and coarser k-meshes, the spin–orbit part in its multicollinear form, which we trust less, differed from the projected form's by a median of 21%, and had the other sign for 6. In the projected form, second variation came within 10% of self-consistent runs for 56 of the 58 of those that had both."}, "notes": ["In the calculated order, spins are opposed in all of the Co–Mn pairs at 2.68 Å and in none of the Co–Co pairs at 3.66 Å. The real crystal's pattern can be another.", "With so heavy an element, second variation can be a third off a self-consistent result.", "The anisotropy is for 0 K, and includes the dipolar energy. We haven't tested the orbital moments against measurements.", "The remaining notes are on the crystal's structure and ground state.", "r²SCAN puts the magnetic metals Cr, Fe and Co too low in energy beside many of their compounds, so one that has been made can seem unstable, most of all where that element is among its competing phases.", "r²SCAN can give a metal moments that are too large, or that the real one lacks, and can choose the wrong order."], "values": {"anisotropy_constant_MJ_per_m3": 13.6, "anisotropy_energy_meV_per_magnetic_atom": 2.2, "easy_axis": "b", "hard_axis": "a", "direction_is_clear_of_the_k_point_error": true, "spin_magnetisation_T": 0.2, "orbital_moments_μB": {"spins along b": {"W": -0.023, "Mn": 0.059, "Co": 0.112, "Ir": 0.027}, "spins along c": {"W": -0.026, "Mn": 0.055, "Co": 0.069, "Ir": 0.001}}}, "structure": {"cell": {"a": 3.663, "b": 3.786, "c": 3.789}, "sites": [["W", "1a", 0, 0, 0], ["Mn", "1f", 0.5, 0.5, 0], ["Co", "1d", 0.5, 0, 0.5], ["Ir", "1g", 0, 0.5, 0.5]], "relaxed_in": "r²SCAN", "starting_structure": "a calculated one from the Alexandria database"}, "ground_state": {"method": "r²SCAN", "program": "dft", "energy_above_hull_meV_per_atom": 151, "magnetic_order": "ferrimagnetic"}, "notes_on_the_results": {"notes": ["Spin–orbit coupling is added to the collinear state by second variation. In r²SCAN the spin moments within atomic spheres are W −0.45, Mn 2.76, Co −1.31, Ir −0.06 μB. The magnetic atoms are taken to be those of Mn and Co.", "The easiest direction is b. Spins along c cost 2.24 meV per magnetic atom more, and along a, the hardest, 2.43. The barrier between the first two is K = 13.64 MJ/m³, to within about 0.34 from the k-points and how they are summed.", "In meV per magnetic atom, the energy along c less that along b is made of +2.28 from spin–orbit coupling in second variation with smearing, −0.03 from removing the smearing and −0.02 from the dipolar fields between the atoms (without a sample's shape). Half the change in each element's spin–orbit energy is W +0.09, Mn −0.03, Co +0.07, Ir +2.11. That splits what two elements cause together equally between them, and would add up to the first part if second order were exact.", "Orbital moments are means over a site's atoms, projected on orthogonalised (Löwdin) atomic orbitals, in second variation, and positive where parallel to the atom's spin.", "The anisotropy field 2|K|/M would be 175.1 T and the hardness 21.14, but no field, magnetic hardness or energy product is given as a value where μ₀M is under 0.2 T.", "The dipolar part is summed over the spin density of the run without spin–orbit coupling. It leaves out each atom's field on itself, taking an atom to be all the points that lie nearest to it.", "In its projected form, r²SCAN sees the spin density only along the direction that is being tested, so a tilt of the spins away from that direction has no exchange field.", "The finest k-mesh has 5,488 points. The directions' energies are summed on it by tetrahedra, which have no smearing but converge more slowly with the k-mesh. The density, the spin and orbital moments and the elements' shares have a Gaussian smearing of 0.1 eV. The PAW data and the cutoff, of 627 eV, are the defaults of the DFT code."]}, "run_times": {"this_property": ["r²SCAN single point (4 atoms, 686 k-points, spin-polarised): 15 s on 4 vCPUs (Intel Xeon).", "NumPy and SciPy, dipolar sum over the spin density: 2 s on 4 vCPUs (Intel Xeon).", "r²SCAN single point with force-theorem magnetic anisotropy, continued from the converged state (4 atoms, 686 k-points, 5,488-point k-mesh for the non-self-consistent bands, spin-polarised): 2.2 min on 4 vCPUs (Intel Xeon).", "Together these used 10 vCPU-minutes."]}}